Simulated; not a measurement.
{"formula": "Er2WO6", "space_group": "P2/c", "property": "orbital make-up of the electronic states", "method": {"name": "r²SCAN, with Löwdin's projections of the states", "program": "our DFT code", "known_error": "In our tests on 61 crystals, our DFT code and VASP agreed within 0.05 eV on a centre and 1 point on a share nine times in ten, but another choice of orbitals often changes a share by 10 to 60% of itself, and typically moves a centre by 0.1 eV, or by 0.3 for an early metal's d and 0.7 for a metal's p."}, "notes": ["Our DFT code projects the states on free atoms' orbitals, made orthogonal by Löwdin's method, and our own script averages over energy, so counts and shares are approximate.", "A shell's centre is the mean energy of the middle 80% of its filled states, over all its element's atoms, and its marks are the means around their 10% and 90% points. Its count includes its share of the bonds, so a formally empty shell has one too.", "What a shell has below the lowest energy that is counted, as in the 2s bands of N, O and F, is left out, so its count can be short.", "Energies are from the valence-band top, and states are counted down to −12 eV. A shell may have gaps between its marks, so its centre is a mean and needn't be a level. Weight in a distant band can pull a mark far out, and the centre too.", "The shares of the highest filled and the lowest empty state are means over any states that are degenerate with them. Those within 0.3 eV can differ, since a flatter band nearby can outweigh that state.", "The rest of the states lies in shells that aren't named, such as most elements' outer s, or in no orbital, as between the atoms. Most metals' empty p shells aren't projected on, so their neighbours' counts and shares take in part of that weight.", "The d shell of Er is wide enough to take in part of the neighbours' states, so its weight in the filled states can be too high.", "These states are calculated without spin–orbit coupling, which would split W 5d.", "The remaining notes are on the crystal's structure and ground state.", "Er is calculated as trivalent, with its 4f electrons held in the core, so their moment and levels are left out. Its PAW file is pslibrary's, regenerated with an added f projector that was set by agreement with VASP.", "The gap in r²SCAN is usually too narrow, but the 4f levels that are left out, above all Pr's and Tb's, can really lie inside a wide gap, and make the real one narrower still.", "The ground state's values with spin–orbit coupling are our DFT code's without it, plus the changes that VASP finds in r²SCAN, since our DFT code can't add it with our PAW files that hold 4f electrons in the core."], "structure": {"cell": {"a": 7.559, "b": 5.286, "c": 11.255, "beta": 104.71}, "sites": [["Er", "2e", 0, 0.182, 0.25], ["Er", "2f", 0.5, 0.2381, 0.25], ["Er", "4g", 0.2976, 0.3144, 0.9219], ["W", "4g", 0.221, 0.2456, 0.6132], ["O", "4g", 0.0115, 0.1419, 0.8875], ["O", "4g", 0.133, 0.3477, 0.4507], ["O", "4g", 0.2111, 0.4845, 0.2292], ["O", "4g", 0.2865, 0.036, 0.7728], ["O", "4g", 0.3507, 0.0264, 0.07], ["O", "4g", 0.438, 0.4623, 0.6035]], "relaxed_in": "r²SCAN", "starting_structure": "a calculated one from the Materials Project"}, "values": {"filled_shells": {"Er 5d": {"electrons_per_atom": 1.1, "centre_eV": -2.74, "lower_mark_eV": -4.6, "upper_mark_eV": -0.8}, "W 5d": {"electrons_per_atom": 3.0, "centre_eV": -4.16, "lower_mark_eV": -4.8, "upper_mark_eV": -2.5}, "O 2p": {"electrons_per_atom": 4.9, "centre_eV": -2.06, "lower_mark_eV": -4.4, "upper_mark_eV": -0.4}}, "shares_within_0.3_eV_of_the_valence_band_top_percent": {"O 2p": 95, "Er 5d": 3, "the rest": 2}, "shares_within_0.3_eV_of_the_conduction_band_bottom_percent": {"W 5d": 63, "O 2p": 24, "Er 5d": 8, "the rest": 5}, "shares_of_the_highest_filled_state_percent": {"O 2p": 96, "Er 5d": 3, "the rest": 2}, "shares_of_the_lowest_empty_state_percent": {"W 5d": 65, "O 2p": 21, "Er 5d": 8, "the rest": 6}}, "ground_state": {"method": "r²SCAN", "program": "our DFT code", "energy_above_hull_meV_per_atom": 0, "magnetic_order_without_4f_moments": "none"}, "run_times": {"this_property": ["Our DFT code, r²SCAN single point with density of states (36 atoms, 60 k-points, 440-point k-mesh for the density of states): 85 s on 16 vCPUs (AMD EPYC)."]}}